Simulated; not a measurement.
{"formula": "RhRuSe4", "space_group": "P2_1/c", "property": "band gap", "method": {"name": "HSE06, without phonons or spin–orbit coupling", "program": "dft", "known_error": "In our tests HSE06 closed several narrow gaps, of up to 0.3 eV, and an optical one of 0.75 eV. A zero can also be false where the real crystal has a lower symmetry."}, "notes": ["The calculation keeps the crystal's symmetry, so it could miss a gap that needs orbitals or charges to order, or atoms to pair."], "values": {"band_gap_eV": 0.0}, "structure": {"cell": {"a": 5.995, "b": 6.011, "c": 6.012, "beta": 90.01}, "sites": [["Rh", "2a", 0, 0, 0], ["Ru", "2d", 0.5, 0, 0.5], ["Se", "4e", 0.1254, 0.1209, 0.6203], ["Se", "4e", 0.3812, 0.6241, 0.6244]], "relaxed_in": "r²SCAN", "starting_structure": "a calculated one from the Alexandria database"}, "ground_state": {"method": "r²SCAN", "program": "dft", "energy_above_hull_meV_per_atom": 38, "band_gap_eV": 0.0, "magnetic_order": "none"}, "run_times": {"this_property": ["HSE06 single point with band energies (12 atoms, 90 k-points, bands at 13 k-points): 44 s on 16 vCPUs (AMD EPYC).", "HSE06 single point (12 atoms, 90 k-points): 28 s on 16 vCPUs (AMD EPYC).", "Together these used 19 vCPU-minutes."]}}